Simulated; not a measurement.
{"formula": "Pd4PtIn", "space_group": "Cmmm", "property": "orbital make-up of the electronic states", "method": {"name": "r²SCAN, with Löwdin's projections of the states", "program": "our DFT code", "known_error": "In our tests on 61 crystals, our DFT code and VASP agreed within 0.05 eV on a centre and 1 point on a share nine times in ten, but another choice of orbitals often changes a share by 10 to 60% of itself, and typically moves a centre by 0.1 eV, or by 0.3 for an early metal's d and 0.7 for a metal's p."}, "notes": ["Our DFT code projects the states on free atoms' orbitals, made orthogonal by Löwdin's method, and our own script averages over energy, so counts and shares are approximate.", "A shell's centre is the mean energy of the middle 80% of its filled states, over all its element's atoms, and its marks are the means around their 10% and 90% points. Its count includes its share of the bonds, so a formally empty shell has one too.", "Energies are from the Fermi level, and states are counted down to −12 eV, or −17 for In 5s and In 5p. A shell may have gaps between its marks, so its centre is a mean and needn't be a level. Weight in a distant band can pull a mark far out, and the centre too.", "Densities of states are of both spins, and are converged to about 5%, except beside narrow peaks and in dips. Those at the Fermi level are averaged over about 0.1 eV, so beside a steep edge they take in its tail.", "The rest of the states lies in shells that aren't named, such as most elements' outer s, or in no orbital, as between the atoms. Most metals' empty p shells aren't projected on, so their neighbours' counts and shares take in part of that weight.", "These states are calculated without spin–orbit coupling, which would split In 5p and Pt 5d."], "structure": {"cell": {"a": 4.016, "b": 11.514, "c": 4.064}, "sites": [["Pd", "4i", 0, 0.3315, 0], ["Pd", "4j", 0, 0.1669, 0.5], ["Pt", "2a", 0, 0, 0], ["In", "2c", 0.5, 0, 0.5]], "relaxed_in": "r²SCAN", "starting_structure": "a calculated one from the Alexandria database"}, "values": {"filled_shells": {"Pd 4d": {"electrons_per_atom": 9.3, "centre_eV": -2.53, "lower_mark_eV": -4.5, "upper_mark_eV": -0.7}, "Pt 5d": {"electrons_per_atom": 9.0, "centre_eV": -2.86, "lower_mark_eV": -4.8, "upper_mark_eV": -0.7}, "In 5s": {"electrons_per_atom": 1.1, "centre_eV": -6.55, "lower_mark_eV": -8.3, "upper_mark_eV": -1.7}, "In 5p": {"electrons_per_atom": 2.0, "centre_eV": -4.02, "lower_mark_eV": -6.2, "upper_mark_eV": -1.4}}, "states_at_the_fermi_level_per_eV_per_atom": 0.9, "mean_states_per_eV_per_atom_in_ranges_from_the_fermi_level": {"−1.5 to 0 eV": 1.57, "−0.3 to 0 eV": 1.14, "0 to 0.3 eV": 0.51, "0 to 1.5 eV": 0.35}, "shares_at_the_fermi_level_percent": {"Pd 4d": 68, "Pt 5d": 21, "In 5p": 3, "In 5s": 2, "the rest": 7}, "states_at_the_fermi_level_per_eV_per_atom_of_its_element": {"Pd 4d": 0.92, "Pt 5d": 1.14, "In 5s": 0.096, "In 5p": 0.16}}, "ground_state": {"method": "r²SCAN", "program": "our DFT code", "energy_above_hull_meV_per_atom": 23, "magnetic_order": "none"}, "notes_on_the_results": {"notes": ["Within 1.5 eV of the Fermi level the density of states, per eV and atom and averaged over about 0.1 eV, is highest (2.10) at −1.15 eV. Within 1.5 eV of the Fermi level it is lowest (0.26) at +1.25 eV."]}, "run_times": {"this_property": ["Our DFT code, r²SCAN single point with density of states (6 atoms, 9×9×9 k-mesh, 4,624-point k-mesh for the density of states): 27 s on 16 vCPUs (AMD EPYC)."]}}